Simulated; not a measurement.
{"formula": "Cs2Hg6S7", "space_group": "P4_2nm", "property": "relaxed structure and ground state", "method": {"name": "r²SCAN", "program": "VASP 6.6.1", "in_general": "The crystal is relaxed with density functional theory in VASP, a plane-wave PAW code, using r²SCAN, a meta-GGA functional, with spin. DFT starts from a learned potential's guess (PET-MAD or PET-OMat) where that lies near the starting structure, and from the starting structure too where the guess goes far. A few collinear magnetic orders are tried wherever a moment survives, and the relaxation keeps the starting symmetry unless such an order lowers it. All this is at 0 K, for perfectly ordered crystals, without zero-point energy, spin–orbit coupling, a Hubbard U or long-range dispersion forces. VASP gives the energies, forces and stresses, and our own optimiser moves the atoms and the cell, with the stress corrected for the finite cutoff."}, "structure": {"cell": {"a": 14.144, "c": 4.209}, "sites": [["Cs", "4c", 0.1699, 0.1699, 0], ["Hg", "4c", 0.4022, 0.4022, 0.1122], ["Hg", "8d", 0.0737, 0.6527, 0.0073], ["S", "2a", 0, 0, 0.2921], ["S", "4c", 0.3171, 0.3171, 0.501], ["S", "8d", 0.0215, 0.3083, 0.5066]], "relaxed_in": "r²SCAN", "starting_structure": "a measured one from the Crystallography Open Database", "before_relaxation": {"space_group": "P4_2nm", "cell": {"a": 14.063, "c": 4.189}, "sites": [["Cs", "4c", 0.1689, 0.1689, 0], ["Hg", "4c", 0.4008, 0.4008, 0.1013], ["Hg", "8d", 0.0741, 0.6525, 0.0085], ["S", "2a", 0, 0, 0.2851], ["S", "4c", 0.3172, 0.3172, 0.5038], ["S", "8d", 0.0207, 0.308, 0.5071]]}}, "values": {"volume_Å3_per_atom": 28.07, "density_g_per_cm3": 6.68, "formation_energy_eV_per_atom": -0.536, "cohesive_energy_eV_per_atom": 2.18, "band_gap_eV": 0.93, "least_direct_gap_eV": 0.93, "magnetic_order": "none"}, "measured": ["Measured at 215 K: a = 14.063 Å and c = 4.189 Å (Bugaris and Ibers, Acta Crystallographica E, 2008; COD 2219453). The relaxed volume is 1.6% larger. In the measured cell, the relaxed fractional coordinates put every atom within 0.05 Å of its measured place."], "notes_on_the_results": {"notes": ["Relaxed Cs₂Hg₆S₇: space group P4_2nm, 30 atoms in the primitive cell, 28.07 Å³ per atom, 6.68 g/cm³", "Neighbours: Cs has 7 S at 3.54 to 3.62 Å. Hg1 has 3 S (1 at 2.36, 1 at 2.38 and 1 at 3.09 Å, the nearest two 171° apart) [HgS₃, flat, with angles of 89, 100 and 171°; 3 more S at 3.45 to 3.47 Å]. Hg2 has 4 S (1 at 2.50, 2 at 2.56 and 1 at 2.79 Å) [HgS₄, with angles of 96 to 121°]. S1 has 2 Hg at 2.38 Å (111° apart) and 2 Cs at 3.61 Å. S2 has 4 Hg (1 at 2.36, 2 at 2.79 and 1 at 3.09 Å) and 2 Cs at 3.62 Å. S3 has 3 Hg (1 at 2.50 and 2 at 2.56 Å) and 2 Cs at 3.54 and 3.58 Å. The shortest Hg–Hg distance is 3.91 Å.", "Formation energy: −0.536 eV per atom, from bcc Cs (space group Im-3m), solid Hg (space group R-3m) and orthorhombic S₈ (space group Fddd).", "Magnetism: no moments survive from a start with parallel spins.", "Band gap (r²SCAN): 0.93 eV, direct, at Γ."]}, "run_times": {"this_calculation": ["VASP, r²SCAN single point (30 atoms, 6 k-points, spin-polarised, light settings): 19 min on 4 vCPUs (AMD EPYC).", "VASP, r²SCAN single point (30 atoms, 32 k-points): 21 min on 16 vCPUs (AMD EPYC).", "The learned potential PET-OMat, finite-difference Hessian to precondition DFT's relaxation (30 atoms): 12 s on 4 vCPUs (AMD EPYC).", "VASP, r²SCAN relaxation (30 atoms, 12 k-points, 3 steps): 15 min on 16 vCPUs (Intel Xeon).", "VASP, r²SCAN single point with band energies (30 atoms, 32 k-points, bands at 48 k-points): 38 min on 16 vCPUs (AMD EPYC).", "Together these used 21 vCPU-hours."]}}